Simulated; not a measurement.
{"formula": "ZnBe3Te4", "space_group": "P-43m", "property": "point defect", "of": {"defect": "Te on Zn's site"}, "method": {"name": "r²SCAN supercell at one k-point, searched from several starting structures in PBEsol, corrected for its size, and set against HSE06's band edges", "program": "VASP 6.6.1, with our DFT code for the band edges and the permittivity, and pydefect 0.10.1 for the correction", "known_error": "This sort of defect wasn't checked systematically, but donors' levels deeper than 0.1 eV were 0.4 eV from measured ones on average, and anion vacancies' 0.6 eV; formation energies were 0.5 eV off for Schottky and Frenkel pairs, nearly all in halides, and a like calculation of neutral oxygen vacancies was 0.8 eV off."}, "notes": ["The remaining notes are on the crystal's structure and ground state.", "The gap in r²SCAN is typically 20 to 30% too narrow, by our tests.", "With spin–orbit coupling a gap in r²SCAN is usually too narrow, so it needn't be nearer the real one than the gap without."], "caution": "Some of these results are doubtful; see the notes after them.", "values": {"host_band_gap_eV": 2.71, "stable_charges": [2, 1, 0, -1, -2], "transition_levels": [{"charges": "+2/+1", "above_valence_band_eV": 0.38, "below_conduction_band_eV": 2.33}, {"charges": "+1/0", "above_valence_band_eV": 0.78, "below_conduction_band_eV": 1.93}, {"charges": "0/-1", "above_valence_band_eV": 1.73, "below_conduction_band_eV": 0.99}, {"charges": "-1/-2", "above_valence_band_eV": 1.79, "below_conduction_band_eV": 0.93}], "formation_energy_with_fermi_level_at_valence_band_top_eV": {"+3": 2.19, "+2": 1.63, "+1": 2.01, "0": 2.79, "-1": 4.51, "-2": 6.3}, "formation_energy_with_fermi_level_in_mid_gap_eV": 2.79, "growth_for_these_energies": {"favours_the_defect": "most", "chemical_potentials_from_elements_at_0_K_eV": {"Te": 0.0, "Zn": -1.14}, "in_equilibrium_with": ["the phases into which the crystal would decompose, in its place", "elemental Te", "solid ZnTe from the Materials Project"]}, "opposite_growth": {"chemical_potentials_from_elements_at_0_K_eV": {"Te": -0.93, "Zn": -0.21}, "in_equilibrium_with": ["the phases into which the crystal would decompose, in its place", "elemental Be", "solid BeTe from the Materials Project", "solid ZnTe from the Materials Project"], "adds_to_formation_energy_eV": 1.86}, "unpaired_electrons": {"+2": 0, "+1": 1, "0": 0, "-1": 1, "-2": 0}, "capture_of_a_carrier": {"charge_before": -1, "captures": "hole", "zero_phonon_line_eV": 1.73, "relaxation_energy_eV": 0.78, "mean_phonon_energy_meV": 16, "huang_rhys_factor": 47.8, "classical_barrier_to_nonradiative_capture_eV": 0.29, "emission_peak_if_radiative_eV": 0.95, "emission_width_at_300_K_eV": 0.48}}, "structure": {"cell": {"a": 5.777}, "sites": [["Zn", "1a", 0, 0, 0], ["Be", "3c", 0, 0.5, 0.5], ["Te", "4e", 0.2595, 0.2595, 0.2595]], "relaxed_in": "r²SCAN", "starting_structure": "a calculated one, made by putting other elements into a structure from the Materials Project or the Crystallography Open Database and relaxing it with the learned potential PET-OMat"}, "ground_state": {"method": "r²SCAN", "program": "our DFT code", "energy_above_hull_meV_per_atom": 17, "magnetic_order": "none"}, "notes_on_the_results": {"notes": ["Charges from +4 to −2 were calculated, in a supercell of 48 atoms whose images lie 10.0 Å apart. There, at one mean-value k-point, away from Γ, VASP relaxed 27 defect structures with PBEsol, and then, with r²SCAN, the best at each charge that the defect held. A relaxation stops, often at its first step in the second functional, once it is predicted to gain under 4 meV more in the first or 8 meV in the second, and that gain is counted. One that runs out of steps may have up to 50 meV left. The size correction (after Kumagai and Oba) uses a static permittivity of 8.8.", "Aligned by the mean electrostatic potential, HSE06's valence-band top lies 0.28 eV below r²SCAN's, and its conduction-band bottom 0.18 eV above r²SCAN's, whose gap is 2.26 eV with the supercell's settings. These values leave out spin–orbit coupling, which narrows the ground state's gap by 0.28 eV. Unless it is said below, a deep level stays put while those edges move, so its depth changes by that edge's shift.", "At a charge of +2, it has 4 Te at 2.88 to 2.92 Å, where Zn had 4 Te at 2.60 Å. At a charge of +1, with one unpaired electron and 83% of the atoms' spin on two Te, it has 4 Te at 2.85 to 3.23 Å, where Zn had 4 Te at 2.60 Å, and lies 0.5 Å off the site. At a charge of 0, it has 3 Te at 2.81 to 2.85 Å, where Zn had 4 Te at 2.60 Å (of which 1 Te is now 3.51 Å away), and lies 0.9 Å off the site. At a charge of −1, with one unpaired electron and 62% of the atoms' spin on two Te, it has 1 Be at 2.52 Å and 2 Te at 2.67 to 3.05 Å, where Zn had 4 Te at 2.60 Å (of which 2 Te are now 3.09 to 3.59 Å away), and lies 1.2 Å off the site, and one Te atom has moved 0.9 Å away from the defect's site. At a charge of −2, it has 1 Be at 2.37 Å and 1 Te at 2.65 Å, where Zn had 4 Te at 2.60 Å (of which 3 Te are now 3.20 to 3.86 Å away), and lies 1.7 Å off the site, and one Te atom has moved 1.2 Å away from the defect's site, and two Te have formed a bond of 3.27 Å.", "These energies put the crystal 17 meV per atom above its competing phases of other formulas, which is within the functional's error, so it is taken as level with them, which narrows the chemical potentials' range or fixes them.", "At a charge of −1 the defect can capture a hole from the valence-band top, which frees 1.73 eV. The atoms then move, by 11.2 amu^½ Å in mass-weighted distance, and give 0.78 eV to phonons, so the emission peaks at 0.95 eV. Of that relaxation, 0.05 eV is the correction for the cell's size, mostly for the ions' polarisation beyond it. The motion and its forces are only those within the cell. By the forces that set off that motion, the phonons' mean energy is 16 meV, and so the Huang–Rhys factor is 48. That makes the band 0.26 eV wide at half its height in the cold, and 0.48 eV at 300 K. The two states' parabolas cross 0.29 eV up, which is the classical barrier to capture without light. Any error in HSE06's gap passes into these energies. Stiff modes rule the phonons' mean energy, so the Huang–Rhys factor is a lower bound. In our tests in GaN, this method's emission peaks were 0.15 to 0.9 eV too low.", "These numbers aren't settled, and are only for information. With the Fermi level at the valence-band top, the formation energy came out at 3.29 eV at a charge of +4.", "The size correction reaches 2.3 eV, so the energy at a charge of +3 is less sure. The charge −1 is stable by only 0.03 eV, which is within this method's error, so it may not be stable at all. Only the nearest neighbours are listed, so longer bonds may be left out. HSE06 often makes so wide a gap too narrow, by a few tenths of an eV or, in the widest, by over 2 eV, so levels may lie further from one edge or both than is given, and one just inside the true gap may be missed. The edges' error also passes into the formation energies of charged states, and of those with a shallow or localised carrier."]}, "run_times": {"this_property": ["Our DFT code, r²SCAN single point (8 atoms, 54 k-points): 6 s on 4 vCPUs (AMD EPYC).", "Our DFT code, HSE06 single point (8 atoms, 54 k-points): 15 s on 16 vCPUs (AMD EPYC).", "Our DFT code, r²SCAN single point with band energies (8 atoms, 5×5×5 k-mesh, bands at 4 k-points): 8 s on 4 vCPUs (AMD EPYC).", "Our DFT code, r²SCAN DFPT Γ-point phonons, permittivity and Born charges with their ground state (8 atoms, 5×5×5 k-mesh, further k-points of its own for the field's response): 18 s on 16 vCPUs (AMD EPYC).", "pydefect, finite-size charge corrections, 29 runs: 1 to 3 s each on 4 vCPUs (AMD EPYC), summing to 57 s.", "Its runs, timed or not, include those on the perfect crystal, and any on an element, but not those behind its hull of competing phases."]}}